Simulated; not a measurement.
{"formula": "CdGeAs2", "space_group": "I-42d", "property": "point defect", "of": {"defect": "Ge vacancy"}, "method": {"name": "r²SCAN+rVV10 supercell at one k-point, searched from several starting structures in PBEsol, corrected for its size, and set against HSE06's band edges", "program": "VASP 6.6.1, with our DFT code for the band edges and the permittivity, and pydefect 0.10.1 for the correction", "known_error": "This sort of defect wasn't checked systematically, but donors' levels deeper than 0.1 eV were 0.4 eV from measured ones on average, and anion vacancies' 0.6 eV; formation energies were 0.5 eV off for Schottky and Frenkel pairs, nearly all in halides, and a like calculation of neutral oxygen vacancies was 0.8 eV off."}, "notes": ["At a charge of −2 or above, the vacancy's holes can bond the anions around it in many ways. So further starting structures brought those anions together, or moved one towards the empty site. The most promising new structures, if any, were also relaxed in r²SCAN+rVV10, and count where it finds them clearly lower. A still lower one isn't ruled out."], "caution": "Some of these results are doubtful; see the notes after them.", "values": {"host_band_gap_eV": 0.52, "stable_charges": [0], "transition_levels": [], "formation_energy_with_fermi_level_at_valence_band_top_eV": {"+2": 1.67, "+1": 1.88, "0": 1.64, "-1": 2.49, "-2": 3.17, "-3": 4.09}, "formation_energy_with_fermi_level_in_mid_gap_eV": 1.64, "growth_for_these_energies": {"favours_the_defect": "most", "chemical_potentials_from_elements_at_0_K_eV": {"Ge": -0.12}, "in_equilibrium_with": ["solid Cd₂GeAs₄ from the Materials Project"]}, "opposite_growth": {"chemical_potentials_from_elements_at_0_K_eV": {"Ge": 0.0}, "in_equilibrium_with": ["elemental Ge"], "adds_to_formation_energy_eV": 0.12}}, "structure": {"cell": {"a": 5.957, "c": 11.236}, "sites": [["Cd", "4a", 0, 0, 0], ["Ge", "4b", 0, 0, 0.5], ["As", "8d", 0.2784, 0.25, 0.125]], "relaxed_in": "r²SCAN+rVV10", "starting_structure": "a calculated one from the Materials Project"}, "ground_state": {"method": "r²SCAN+rVV10", "program": "our DFT code", "energy_above_hull_meV_per_atom": 0, "magnetic_order": "none"}, "notes_on_the_results": {"notes": ["Charges from +2 to −4 were calculated, in a supercell of 48 atoms whose images lie 11.0 Å apart. There, at one mean-value k-point, away from Γ, VASP relaxed 42 defect structures with PBEsol, and then, with r²SCAN+rVV10, the best at each charge that the defect held. A relaxation stops, often at its first step in the second functional, once it is predicted to gain under 4 meV more in the first or 8 meV in the second, and that gain is counted. One that runs out of steps may have up to 50 meV left. The size correction (after Kumagai and Oba) uses a static permittivity of 15.2 to 15.7 by axis, from our DFT code's perturbation theory with r²SCAN. That functional gives this crystal a direct gap of only 0.18 eV, so the permittivity is a rough one, from a coarse k-mesh that avoids the points of high symmetry.", "Aligned by the mean electrostatic potential, HSE06's valence-band top lies 0.15 eV below r²SCAN+rVV10's, and its conduction-band bottom 0.21 eV above r²SCAN+rVV10's, whose gap is 0.16 eV with the supercell's settings. Unless it is said below, a deep level stays put while those edges move, so its depth changes by that edge's shift.", "The defect is neutral at every Fermi level, with no level in the gap. No positive state was found to be stable in the gap (though the crossing (+2/0) lies only 0.02 eV inside the valence band). No negative state was found to be stable in the gap (though the crossing (0/−1) lies only 0.33 eV inside the conduction band).", "At a charge of 0, one As atom nearby moves 2.2 Å, into the empty site, and then has 3 As at 2.48 Å.", "At a charge of +2 it or the atoms near it can rearrange, but the best such structure that was found misses being stable by 0.03 eV where it comes nearest: one As atom nearby moves 2.2 Å, into the empty site, and then has 3 As at 2.46 Å.", "With the Fermi level at the valence-band top, the formation energy is 5.09 eV at a charge of −4. By these runs that charge is never stable, and in a larger cell the defect may not keep it.", "At a charge of +1, where it isn't stable, the last carriers may be the band's own, which only so small a cell holds near the defect. At a charge of 0 it has in effect become As on Ge's site beside a vacancy of As. No barrier to that change was calculated, so a plain vacancy may persist, with other levels. Only the nearest neighbours are listed, so longer bonds may be left out.", "The remaining notes are on the crystal's structure and ground state.", "In r²SCAN+rVV10, a gap as narrow as this crystal's is often half the real one, or less."]}, "run_times": {"this_property": ["Our DFT code, r²SCAN single point, 2 runs (8 atoms): 5 s (75 k-points) and 8 s (200 k-points) on 4 vCPUs (AMD EPYC).", "Our DFT code, r²SCAN single point with band energies, 4 runs (8 atoms): from 6 s (147 k-points, bands at 3 k-points) to 13 s (5×5×5 k-mesh, bands at 4 k-points) on 4 vCPUs (AMD EPYC), summing to 39 s.", "Our DFT code, HSE06 single point (8 atoms, 75 k-points): 23 s on 16 vCPUs (AMD EPYC).", "Our DFT code, HSE06 single point with band energies (8 atoms, 75 k-points, bands at 3 k-points): 57 s on 16 vCPUs (AMD EPYC).", "Our DFT code, r²SCAN DFPT permittivity and Born charges with their ground state (8 atoms, 75 k-points): 13 min on 4 vCPUs (AMD EPYC).", "Our DFT code, r²SCAN DFPT Γ-point phonons with their ground state (8 atoms, 75 k-points): 9.9 min on 16 vCPUs (AMD EPYC).", "pydefect, finite-size charge corrections, 40 runs: 2 to 3 s each on 4 vCPUs, summing to 84 s.", "Its runs, timed or not, include those on the perfect crystal, and any on an element, but not those behind its hull of competing phases."]}}